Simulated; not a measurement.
{"formula": "Ge", "space_group": "Fd-3m", "property": "core-level binding energy in X-ray photoemission", "of": {"line": "Ge 3d5/2"}, "method": {"name": "HSE06 without the valence electrons' spin–orbit coupling, with a core electron taken out of one atom in a supercell of 34 atoms, and the valence electrons relaxed (ΔSCF)", "program": "dft", "known_error": "In our tests without moments, this calculation in HSE06 put 15 measured lines of elements past Ti too low by 0.4 to 2.8 eV, so only differences between one element's crystals should be set against measurements."}, "notes": ["The hole leaves the supercell charged. The DFT code adds 0.19 eV for its periodic images, with the electrons' permittivity of 11.6 that it gives in r²SCAN.", "Counted from the valence band's top, an energy tells as much of that top as of the atom's charge, and a spectrum that is counted from the Fermi level would lie higher.", "The sites of Ge are numbered as the structure lists them, and a value without a site is the mean over its atoms.", "The energies are the calculation's own, with no measured line to set their scale. In the supercell, the DFT code's search for a lower state of the electrons was off. Satellites, vibrations and surfaces are left out."], "structure": {"origin_choice": 2, "cell": {"a": 15.249}, "sites": [["Ge", "8a", 0.125, 0.125, 0.125], ["Ge", "32e", 0.2169, 0.2169, 0.2169], ["Ge", "96g", 0.0674, 0.0674, 0.3704]], "relaxed_in": "r²SCAN", "starting_structure": "a calculated one from the Materials Project"}, "values": {"binding_energy_from_the_valence_band_top_eV": 27.89, "binding_energy_from_the_valence_band_top_by_site_eV": {"Ge1": 27.77, "Ge2": 27.81, "Ge3": 27.93}, "counted_from": "the valence band's top"}, "ground_state": {"method": "r²SCAN", "program": "dft", "energy_above_hull_meV_per_atom": 45, "magnetic_order": "none"}, "notes_on_the_results": {"notes": ["The same calculation in plain r²SCAN gives a mean of 28.91 eV. Part of that difference is the core's own, and alike in all of the element's crystals.", "The remaining notes are on the crystal's structure and ground state.", "Another structure of this formula, a measured one (COD 9011999) in space group Fd-3m too but with its atoms arranged differently, lies 44 meV per atom below the crystal.", "At its size, the gap in r²SCAN is typically 20 to 40% too narrow, by our tests, and can be under half the real one."]}, "run_times": {"this_property": ["HSE06 single point (34 atoms, 2×2×2 k-mesh): 40 s on 16 vCPUs (AMD EPYC).", "r²SCAN DFPT permittivity and Born charges with their ground state (34 atoms, 4×4×4 k-mesh, further k-points of its own for the field's response): 2.9 min on 16 vCPUs (AMD EPYC).", "pydefect, image-charge correction: 2 s on 4 vCPUs (AMD EPYC).", "HSE06 ΔSCF core-level binding energy from a ground state and a spin-polarised core-hole run, 2 runs (34 atoms, 2×2×2 k-mesh): 13 to 14 min each on 16 vCPUs (AMD EPYC).", "HSE06 ΔSCF core-level binding energy from a ground state and a spin-polarised core-hole run (34 atoms, 2×2×2 k-mesh): 12 min on 32 vCPUs (AMD EPYC).", "r²SCAN single point (34 atoms, 2×2×2 k-mesh): 19 s on 4 vCPUs (AMD EPYC).", "r²SCAN ΔSCF core-level binding energy from a ground state and a spin-polarised core-hole run, 3 runs (34 atoms, 2×2×2 k-mesh): 38 to 67 s each on 16 vCPUs (AMD EPYC), summing to 2.5 min.", "Together these used 15 vCPU-hours."]}}